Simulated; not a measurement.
{"material": "amorphous Si₆₂H₂₂B₁₆ at 1.981 g/cm³", "nominal_atomic_percent": {"B": 16.0, "H": 22.0, "Si": 62.0}, "how_its_cells_were_made": "Learned potentials (NEPs) cooled 6 melts of about 118 atoms (starting temperature 2400 to 2500 K) at 5.4 to 85 K/ps, at the stated density. Of several coolings of each, the amorphous one of lowest energy was annealed by the learned potential PET-MAD. The amorphous ones were 6 from NEP89. VASP, in r²SCAN+rVV10 without spin, then relaxed each glass's atoms at 0 K. Springs hindered gas molecules from forming while it was hot. The density is an input. So fast a quench leaves far more dangling bonds than a real film has, and the composition may really crystallise or unmix.", "cell": "Number 3 of 6. One cell's values scatter about the glass's.", "atoms_in_the_cell": {"B": 19, "H": 27, "Si": 75}, "structure": {"method": "A learned potential's quench, last relaxed in r²SCAN+rVV10 by our DFT code.", "cubic_cell_side_angstrom": 12.516, "positions_angstrom": {"B": [[5.41, 6.07, 3.4], [4.68, 1.23, 5.71], [6.56, 6.46, 10.83], [3.83, 3.68, 2.83], [12.27, 3.06, 12.51], [2.38, 8.07, 11.99], [5.51, 3.37, 2.43], [10.62, 3.69, 12.34], [2.23, 4.59, 10.24], [3.85, 5.48, 3.03], [7.8, 3.94, 6.66], [10.65, 10.74, 1.24], [0.73, 4.87, 4.88], [6.49, 4.69, 3.03], [5.01, 4.4, 3.83], [12.32, 9.83, 5.65], [11.08, 12.12, 0.2], [10.66, 10.9, 2.93], [8.32, 0.47, 7.81]], "H": [[1.45, 4.8, 7.63], [5.35, 8.68, 8.12], [3.03, 2.91, 3.25], [5.62, 8.69, 5.15], [4.2, 10.77, 7.37], [6.74, 6.8, 6.24], [4.79, 2.41, 5.89], [7.1, 2.99, 6.9], [1.85, 5.73, 10.16], [2.71, 10.74, 10.75], [7.19, 4.91, 6.34], [12.03, 3.68, 9.76], [5.92, 6.8, 9.87], [1.87, 4.47, 4.84], [5.27, 0.58, 6.56], [5.62, 6.7, 4.39], [6.61, 10.53, 7.21], [5.05, 4.05, 4.96], [2.68, 4.14, 9.2], [2.79, 5.62, 3.69], [7.13, 0.61, 7.73], [7.49, 4.45, 3.65], [1.59, 8.34, 7.44], [3.47, 7.15, 5.41], [8.91, 1.54, 7.92], [2.45, 8.12, 10.8], [4.55, 11.47, 9.23]], "Si": [[6.72, 9.27, 7.99], [6.13, 1.16, 10.8], [11.01, 9.19, 10.53], [4.1, 8.64, 0.43], [11.19, 6.96, 9.89], [9.07, 10.59, 4.16], [0.24, 4.58, 6.78], [5.56, 1.45, 1.86], [6.73, 11.11, 3.49], [9.24, 8.28, 4.85], [0.85, 3.22, 10.81], [3.76, 0.46, 0.69], [9.89, 9.22, 0.1], [3.39, 10.72, 6.11], [1.65, 10.23, 2.4], [3.92, 1.83, 11.32], [10.77, 2.86, 9.08], [7.43, 10.15, 10.03], [5.88, 0.79, 4.16], [11.5, 8.01, 5.64], [5.55, 11.46, 10.34], [7.32, 0.58, 0.37], [7.85, 7.68, 6.69], [0.62, 11.27, 8.42], [1.44, 0.88, 7.71], [6.2, 7.53, 12.49], [7.63, 9.35, 12.27], [9.16, 12.43, 5.98], [7.01, 4.24, 1.06], [9.91, 4.65, 3.41], [6.86, 6.52, 2.04], [1.22, 0.33, 4.07], [0.51, 6.78, 4.28], [8.1, 1.48, 4.31], [8.91, 11.87, 9.42], [12.03, 1.78, 3.51], [3.77, 4.15, 11.51], [11.45, 6.43, 7.56], [1.86, 6.46, 0.48], [1.99, 1.27, 10.03], [8.73, 4.02, 8.48], [9.65, 2.47, 11.1], [0.98, 9.0, 0.57], [3.12, 4.64, 1.19], [8.49, 6.11, 10.37], [4.95, 9.85, 4.48], [6.68, 10.98, 1.1], [0.71, 4.36, 1.22], [9.09, 3.38, 5.24], [9.29, 3.64, 1.36], [1.79, 0.03, 1.81], [2.79, 7.28, 4.09], [9.18, 6.38, 8.14], [10.73, 1.7, 5.49], [0.08, 6.98, 1.92], [12.42, 1.15, 0.76], [10.35, 5.59, 11.72], [3.62, 9.02, 2.75], [10.83, 10.72, 8.81], [10.78, 10.69, 6.48], [8.75, 1.48, 2.04], [9.54, 0.23, 11.55], [10.64, 0.2, 2.18], [12.14, 2.32, 7.26], [2.84, 0.46, 5.79], [9.05, 6.81, 2.94], [4.65, 10.92, 12.47], [1.4, 9.7, 6.84], [10.41, 7.17, 1.01], [1.47, 11.55, 10.58], [12.48, 10.78, 3.92], [6.1, 4.6, 11.4], [12.21, 4.13, 3.38], [12.29, 10.64, 11.92], [7.5, 3.04, 10.29]]}}, "density": {"method": "It's an input.", "g_per_cm3": 1.98}, "pressure": {"method": "The static pressure at that density, in r²SCAN+rVV10 by our DFT code.", "known_error": "It was within 1.5 GPa of VASP's in 19 films. It depends on the quench, and isn't a prediction of a deposited film's stress.", "gpa": -0.6}, "thermal_conductivity": {"method": "Calculated by the harmonic theory of Allen and Feldman, in r²SCAN+rVV10 without spin, by our plane-wave PAW DFT code. That relaxed the cell's atoms again at its volume, to 0.003 eV/Å, and found its force constants by perturbation theory, at 500 eV and the k-point (¼, ¼, ¼). They were interpolated to 4×4×4 wavevectors. The long-ranged forces of the Born charges are left out in this cell, where the filled and empty levels at that k-point, which may be a defect's, lie within 0.5 eV, and the levels there are smeared by 0.05 eV. A mode's diffusivity sums its couplings to the others by the heat flux, and we gave that sum's delta function a Gaussian's standard deviation of 1.1 meV, which is four spacings of the lower half of the modes. The modes have Bose–Einstein statistics, and the structure is frozen at every temperature. Anharmonicity, the long free paths of sound waves, any electrons' heat and a film's interfaces are left out.", "known_error": "It failed its check, and can read far too low. For 17 films of silicon nitride, silicon and carbon at room temperature, it gave a median 0.7 of the measured value, and 0.4 to 1.0 for eight in ten. It told them apart no better than one constant does. Hydrogenated silicon came out at a third of the measured value, and a bulk diamond-like carbon at under a tenth. Three carbon films read 0.8 to 1.5 at room temperature, and 0.4 to 0.9 at 100 K.", "cautions": ["Some of these results are doubtful; see the notes after them."], "at_300_k_w_per_m_k": 0.562, "along_x_y_and_z_at_300_k_w_per_m_k": [0.569, 0.573, 0.544], "by_temperature_w_per_m_k": {"100 K": 0.354, "150 K": 0.452, "200 K": 0.508, "250 K": 0.541, "300 K": 0.562, "400 K": 0.586, "500 K": 0.598, "600 K": 0.604}, "notes_on_the_results": {"cautions": ["In this cell, halving or doubling the Gaussian changes the value at 100 K by 12%."]}}, "run_times": ["r²SCAN+rVV10 relaxation, perturbation theory and Allen–Feldman sums in our DFT code (121 atoms): 2,592 s on 16 vCPUs (AMD EPYC)."]}